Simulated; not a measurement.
{"fragment": "Zn(C2H5)", "formula": "ZnC2H5", "face": "W(110)", "about": "Part of a network of reactions for the thermal atomic layer deposition of W on itself. The slab was cut from the crystal at rev-vdW-DF2's lattice (a = 3.172 Å), and is 6.7 Å thick, with its lowest 50% of atoms held. In rev-vdW-DF2's tests of this slab with Cl, CO and an adatom, a finer k-mesh than the energies' moved an energy of adsorption by up to 0.04 eV (2.1%), a wider cell (where the site was the same) by 0.010 eV (0.5%), and more held layers by 0.02 eV (0.8%), where the percentages are of those energies' mean size.", "method": "Plane-wave PAW DFT. rev-vdW-DF2 made the structures and vibrations, from starts that learned potentials proposed, and r²SCAN+rVV10, optB88-vdW and RPBE are single points on those structures. optB88-vdW is close kin to rev-vdW-DF2, so their agreement shows little, and RPBE has no dispersion, so it binds large fragments too weakly. A star marks what is adsorbed. Each fragment is alone in its cell on a clean face, where a film that grows is crowded and rough. Energies are electronic, with no zero-point energy unless they say so. The slab is W64, with its lowest 32 atoms held, in a cell of 1.14 nm² by 25 Å, with a dipole correction. Its k-mesh is 3×3 for structures and 3×3 for energies, which are extrapolated from a Gaussian smearing of 0.2 eV. Each energy had a search for lower electronic states. rev-vdW-DF2's also tested for a magnet, and the other methods have spin only where it found one. Free molecules and solids were relaxed in rev-vdW-DF2 too, in cells and meshes of their own, and each method has one cutoff for them and the slab. Atoms count as bonded within 1.22 times the sum of their covalent radii plus 0.1 Å, and hollows of different stacking aren't told apart. Wavenumbers are with the slab held still, so by the reduced mass the stretch of a bond to one of its atoms is too low, by up to about half where that atom is much the lighter.", "search": "The learned potential PET-MAD relaxed 112 starts, which were made by docking it at random sites. It then tried 64 changes to the lowest. Another learned potential relaxed 144 more starts. DFT relaxed 5 of the proposed structures.", "known_errors": ["Against 9 binding energies of H, O and small molecules on Ru, Rh and Ir, derived from measurements, the mean absolute error was 0.33 eV (29% of the mean size) in rev-vdW-DF2, 0.49 (43%) in r²SCAN+rVV10, 0.33 (29%) in optB88-vdW and 0.29 (25%) in RPBE. In rev-vdW-DF2, all of them were too strong. RPBE's error is mostly that of NH₃ and two alkanes, which it binds too weakly or not at all. In rev-vdW-DF2, 7 differences between them of over 0.2 eV (0.61 on average) were 25% off, and 100% had the right sign. So rev-vdW-DF2 missed our pass mark (0.2 eV and 25%, with differences under 50% off and 85% right in sign). Trends between faces are barely tested. No measured case had a halogen, a precursor or a large ligand, or was on Mo or a compound.", "In all 26 whole reactions that were checked against tabulated enthalpies (of metal halides, carbonyls and RuO₄), all four methods put the way from the gaseous precursor to the film too far uphill, by a mean 1.6 to 1.9 eV a molecule (47% to 57% of the mean size). Their spread doesn't show this error, and how it's shared among the steps is unknown.", "A random 75 early fragments were searched again, about three times as hard and from another seed. In rev-vdW-DF2 that found a state over 0.1 eV lower (3% of a mean formation energy) in 6 of them, by at most 0.8 eV. The larger ones among them had had about 50 to 65 starts on PET-MAD, where later ones have 112."], "first_starts_that_became_something_else_on_PET-MAD": {"Zn* + C2H5*": 8}, "formation_energy_eV": {"reaction": "Zn(solid) + 2 CH4(g) → Zn(C2H5)* + 1.5 H2(g)", "rev-vdW-DF2": 0.71, "r²SCAN+rVV10": 0.81, "optB88-vdW": 0.67, "RPBE": 1.05, "range": "0.38 eV, 47% of their mean size (0.14 eV without RPBE)", "signs": "agree"}, "in_rev-vdW-DF2": {"bonded": "Zn to 3 W", "bonds_to_the_slab_Å": {"Zn1–W(s)": [2.75, 2.75, 2.84]}, "own_bonds_Å": {"Zn1–C2": 1.98, "C2–H3": 1.1, "C2–H4": 1.1, "C2–C5": 1.53, "C5–H6": 1.1, "C5–H7": 1.1, "C5–H8": 1.1}, "bader_charge_e": -0.01, "bader_charges_e": {"Zn1": 0.27, "C2": -0.26, "H3": -0.0, "H4": -0.0, "C5": 0.04, "H6": -0.01, "H7": -0.02, "H8": -0.02}, "work_function_eV": {"clean": 5.02, "with_it": 4.92}, "d_band_centre_of_the_bonded_atoms_when_clean_eV": 0.0, "largest_move_of_a_slab_atom_Å": 0.03, "wavenumbers_cm-1": "22 32 42 49 79 124 213 218 488 590 883 918 982 1109 1203 1359 1397 1441 1443 2911 2938 2964 2975 2995", "structure_Å": "Zn1 0.00 0.00 2.20; C2 0.44 -0.31 4.10; H3 -0.44 -0.78 4.56; H4 0.57 0.69 4.56; C5 1.70 -1.16 4.26; H6 1.94 -1.33 5.32; H7 1.58 -2.16 3.79; H8 2.58 -0.69 3.80; W(s) -0.60 -1.54 0.00; W(s) -1.50 1.06 0.03; W(s) 1.25 1.08 0.00"}, "run_times": ["a search for a fragment's poses with the learned potential PET-MAD (72 atoms): 353 s on 16 vCPUs (AMD EPYC).", "relaxations with a learned potential, and not DFT (72 atoms): 17 s on one shared H100.", "rev-vdW-DF2 relaxation of a slab, 6 runs (64 to 72 atoms): 78 to 879 s each on 16 vCPUs (AMD EPYC, Intel Xeon).", "rev-vdW-DF2 single point on a slab, with a search for lower electronic states, 3 runs (64 to 72 atoms): 122 to 586 s each on 16 vCPUs (AMD EPYC, Intel Xeon).", "r²SCAN+rVV10 single point on a slab, with a search for lower electronic states, 2 runs (64 to 72 atoms): 151 to 369 s each on 16 vCPUs (AMD EPYC, Intel Xeon).", "optB88-vdW single point on a slab, with a search for lower electronic states, 2 runs (64 to 72 atoms): 45 to 133 s each on 16 vCPUs (AMD EPYC, Intel Xeon).", "RPBE single point on a slab, with a search for lower electronic states, 2 runs (64 to 72 atoms): 29 to 128 s each on 16 vCPUs (AMD EPYC, Intel Xeon).", "rev-vdW-DF2 force constants of an adsorbate by finite differences in the DFT code, 2 runs (72 atoms): 671 to 1,031 s each on 16 vCPUs (AMD EPYC, Intel Xeon)."]}